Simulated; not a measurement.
{"formula": "Rb3TcCl7", "space_group": "Cm", "property": "effective masses", "method": {"name": "r²SCAN+rVV10 without spin–orbit coupling or phonons, as the bare bands' conductivity masses, averaged over each edge's carriers at 300 K", "program": "The DFT code and BoltzTraP2 26.3.1"}, "notes": ["A carrier's mass is the harmonic mean over directions.", "The distance to the next band is the least at one k-point, among the states within 0.1 eV of the edge.", "The moments are held in their order, which a real crystal may have lost at 300 K. Another order, even of nearly the same energy, can halve or double a heavy mass.", "Values are capped at 50 mₑ. A heavier mass is only rough, and the interpolation's noise can make it far too light.", "The remaining notes are on the crystal's structure and ground state.", "Without a U, the gap in r²SCAN+rVV10 of a compound with moments on an open d shell can be several times too narrow.", "r²SCAN+rVV10 can choose the wrong magnetic order, or give one to a crystal that really has none."], "caution": "Some of these results are doubtful; see the notes after them.", "structure": {"cell": {"a": 8.866, "b": 9.497, "c": 8.374, "beta": 107.62}, "sites": [["Rb", "2a", 0, 0, 0], ["Rb", "4b", 0.0748, 0.266, 0.5376], ["Tc", "2a", 0.4901, 0, 0.0506], ["Cl", "2a", 0.3648, 0, 0.2698], ["Cl", "2a", 0.611, 0, 0.8365], ["Cl", "2a", 0.877, 0, 0.5996], ["Cl", "4b", 0.1649, 0.3233, 0.1942], ["Cl", "4b", 0.314, 0.174, 0.9005]], "relaxed_in": "r²SCAN+rVV10", "starting_structure": "a calculated one from the Alexandria database"}, "values": {"electron_mass_mₑ": "over 50", "electron_masses_by_direction_mₑ": {"along b": "over 50", "at 3° from a": "over 50", "at 3° from the normal to the ab plane": "over 50"}, "electron_density_of_states_mass_mₑ": 22, "effective_density_of_conduction_states_at_300_K_per_cm3": 2.5e+21, "distance_to_the_next_conduction_band_of_its_spin_eV": 0.0, "hole_mass_mₑ": 20, "hole_masses_by_direction_mₑ": {"along b": 11, "at 6° from a": 23, "at 6° from the normal to the ab plane": "over 50"}, "hole_density_of_states_mass_mₑ": 11, "effective_density_of_valence_states_at_300_K_per_cm3": 9.3e+20, "distance_to_the_next_valence_band_of_its_spin_eV": 0.06}, "ground_state": {"method": "r²SCAN+rVV10", "program": "dft", "energy_above_hull_meV_per_atom": 90, "magnetic_order": "antiferromagnetic"}, "notes_on_the_results": {"notes": ["Electrons: 63 mₑ along b, 72 at 3° from a and 200 at 3° from the normal to the ab plane, with a harmonic mean of 86. Their density-of-states mass, with all bands and valleys, is 21.8 mₑ. Two bands of one spin meet at the edge, to within 5 meV.", "Holes: 11.2 mₑ along b, 23.1 at 6° from a and 68 at 6° from the normal to the ab plane, with a harmonic mean of 20.4. Their density-of-states mass, with all bands and valleys, is 11.1 mₑ. At the edge's own wavevector, the next band of its spin lies 0.15 eV lower. Among the states within 0.1 eV of the edge, that vertical distance falls to about 0.06 eV.", "The magnetic cell is twice as large as the crystal's primitive cell. That folds the bands, so the next band can be the same one, brought from another wavevector."], "on_the_method": {"known_error": "We have no test on magnets or on bands as narrow as its electrons' and holes', whose masses depend strongly on the functional, and whose real carriers often hop as small polarons."}}, "run_times": {"this_property": ["r²SCAN+rVV10 single point with band energies, 4 runs (22 atoms, 72 k-points, spin-polarised): from 47 s (bands at 28 k-points) to 4.8 min (bands at 320 k-points) on 16 vCPUs (Intel Xeon), summing to 12 min.", "BoltzTraP2, band interpolation and Boltzmann transport (22 atoms, 18 bands, 143 irreducible k-points): 3 s on 4 vCPUs (AMD EPYC).", "Together these used 3.2 vCPU-hours."]}}